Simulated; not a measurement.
{"formula": "FeCr2S4", "space_group": "C2/m", "property": "band gap and magnetic moments under pressure", "method": {"name": "r²SCAN, from cells of slightly less and more volume with the shape and atoms relaxed, at 0 K", "program": "dft", "known_error": "In our tests of r²SCAN on nine mostly stiff crystals without moments, the gap's dE/d ln V was on average 1.0 eV from the measured one and its dE/dP 7 meV per GPa, though a soft crystal's error per GPa can be many times that, and those tests say nothing of a magnet's slopes."}, "notes": ["Those differ slightly, which adds to the error of any difference between the runs, and can by itself fail a check.", "The remaining notes are on the crystal's structure and ground state.", "A real form can lie above another if it is made at high pressure or temperature. DFT can also misrank two forms, as r²SCAN puts rutile above anatase, and hcp Co above bcc.", "r²SCAN's large moments can open a gap in a chalcogenide or pnictide of Fe, Co or Ni that is really a metal, as FeSe is, though a real gap may also be over twice as wide.", "r²SCAN can choose the wrong magnetic order, or give one to a crystal that really has none."], "caution": "Some of these results are doubtful; see the notes after them.", "values": {"gap_slope_with_pressure_meV_per_GPa": null, "gap_slope_with_log_volume_eV": null, "least_direct_gap_slope_with_log_volume_eV": null, "log_moment_slope_with_log_volume": null, "hydrostatic_bulk_modulus_GPa": null}, "structure": {"cell": {"a": 12.849, "b": 3.458, "c": 6.03, "beta": 118.29}, "sites": [["Fe", "2a", 0, 0, 0], ["Cr", "4i", 0.2609, 0, 0.2715], ["S", "4i", 0.1299, 0, 0.4519], ["S", "4i", 0.366, 0, 0.0291]], "relaxed_in": "r²SCAN", "starting_structure": "a calculated one from the Materials Project"}, "ground_state": {"method": "r²SCAN", "program": "dft", "energy_above_hull_meV_per_atom": 30, "band_gap_eV": 0.07, "magnetic_order": "ferrimagnetic", "kind_of_order_is_decided_in_this_method": false}, "notes_on_the_results": {"notes": ["Under pressure the cell's shape doesn't follow smoothly, so the numbers that follow may be far off, and don't count as results. With 1% less and more volume (steps of 0.01 in ln V), and the shape and atoms relaxed, in the same magnetic order, the pressure changes by +0.76 and −0.83 GPa, which is a bulk modulus of 79.3 GPa. Each 1% of volume changes a by 0.53%, b by 0.37% and c by 0.28%, and the angles too. The r²SCAN gap changes by −6 meV when squeezed and by +17 meV when stretched. Those make no single slope. The squeezed side alone gives a dE/d ln V of 0.58 eV and the stretched side 1.67, and neither counts as a result. The least direct gap changes by +46 meV when squeezed and by +12 meV when stretched. Those make no single slope. The squeezed side alone gives a dE/d ln V of −4.55 eV and the stretched side 1.25, and neither counts as a result. The integral of the spin density's size, which is 1.45 μB per atom, changes by +0.73% when squeezed and by +0.43% when stretched. Those make no single slope, as where the spin state changes. The squeezed side alone gives a d ln m/d ln V of −0.73 and the stretched side 0.43, and neither counts as a result.", "Its elastic constants didn't settle whether the structure is mechanically stable, and these results are for it with its symmetry kept.", "The remaining notes are on the crystal's structure and ground state.", "The crystal lies 30 meV per atom above another structure of this formula, a measured one (COD 9012149) in space group Fd-3m.", "The magnetic order is undecided, since the lowest states are too close to rank with confidence.", "The gap depends on the order: in r²SCAN and on the same k-points, another state, with opposed spins and no net moment, has a gap of 0.50 eV."]}, "run_times": {"this_property": ["r²SCAN relaxation in a fixed cell, 9 runs (7 atoms, 784 k-points, spin-polarised): from 20 s (1 step) to 2.0 min (4 steps) on 16 vCPUs (AMD EPYC), summing to 7.1 min.", "r²SCAN single point with band energies, 4 runs (7 atoms, 784 k-points, spin-polarised): from 18 s (bands at 488 k-points) to 27 s (bands at 489 k-points) on 16 vCPUs (AMD EPYC), summing to 95 s.", "r²SCAN single point with band energies, 2 runs (7 atoms, 784 k-points, bands at 488 k-points, spin-polarised): 61 s to 2.2 min each on 16 vCPUs (AMD EPYC).", "Together these used 3.2 vCPU-hours."]}}